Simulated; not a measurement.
{"formula": "ZrMnGa5", "space_group": "P4/mmm", "property": "orbital make-up of the electronic states", "method": {"name": "r²SCAN, with Löwdin's projections of the states", "program": "our DFT code", "known_error": "In our tests on 61 crystals, our DFT code and VASP agreed within 0.05 eV on a centre and 1 point on a share nine times in ten, but another choice of orbitals often changes a share by 10 to 60% of itself, and typically moves a centre by 0.1 eV, or by 0.3 for an early metal's d and 0.7 for a metal's p."}, "notes": ["Our DFT code projects the states on free atoms' orbitals, made orthogonal by Löwdin's method, and our own script averages over energy, so counts and shares are approximate.", "A shell's centre is the mean energy of the middle 80% of its filled states, over all its element's atoms, and its marks are the means around their 10% and 90% points. Its count includes its share of the bonds, so a formally empty shell has one too.", "Energies are from the Fermi level, and states are counted down to −12 eV, or −17 for Zr 4d, Ga 4s and Ga 4p. A shell may have gaps between its marks, so its centre is a mean and needn't be a level. Weight in a distant band can pull a mark far out, and the centre too.", "Densities of states are of both spins, and are converged to about 5%, except beside narrow peaks and in dips. Those at the Fermi level are averaged over about 0.1 eV, so beside a steep edge they take in its tail.", "The rest of the states lies in shells that aren't named, such as most elements' outer s, or in no orbital, as between the atoms. Most metals' empty p shells aren't projected on, so their neighbours' counts and shares take in part of that weight.", "The remaining notes are on the crystal's structure and ground state.", "r²SCAN can give a metal moments that are too large, or that the real one lacks, and can choose the wrong order."], "values": {"filled_shells": {"Zr 4d": {"electrons_per_atom": 3.3, "centre_eV": -2.68, "lower_mark_eV": -6.6, "upper_mark_eV": -0.5}, "Mn 3d": {"electrons_per_atom": 5.9, "centre_eV": -2.07, "lower_mark_eV": -4.0, "upper_mark_eV": -0.5}, "Ga 4s": {"electrons_per_atom": 1.1, "centre_eV": -6.68, "lower_mark_eV": -9.9, "upper_mark_eV": -2.7}, "Ga 4p": {"electrons_per_atom": 2.1, "centre_eV": -3.8, "lower_mark_eV": -8.5, "upper_mark_eV": -0.9}}, "states_at_the_fermi_level_per_eV_per_atom": 0.27, "mean_states_per_eV_per_atom_in_ranges_from_the_fermi_level": {"−1.5 to 0 eV": 0.49, "−0.3 to 0 eV": 0.4, "0 to 0.3 eV": 0.2, "0 to 1.5 eV": 0.41}, "shares_at_the_fermi_level_percent": {"Ga 4p": 35, "Mn 3d": 30, "Zr 4d": 26, "Ga 4s": 7, "the rest": 2}, "states_at_the_fermi_level_per_eV_per_atom_of_its_element": {"Zr 4d": 0.48, "Mn 3d": 0.57, "Ga 4s": 0.028, "Ga 4p": 0.13}}, "structure": {"cell": {"a": 4.136, "c": 6.804}, "sites": [["Zr", "1a", 0, 0, 0], ["Mn", "1b", 0, 0, 0.5], ["Ga", "1c", 0.5, 0.5, 0], ["Ga", "4i", 0, 0.5, 0.3024]], "relaxed_in": "r²SCAN", "starting_structure": "a calculated one from the Alexandria database"}, "ground_state": {"method": "r²SCAN", "program": "our DFT code", "energy_above_hull_meV_per_atom": 33, "magnetic_order": "antiferromagnetic"}, "notes_on_the_results": {"notes": ["Within 1.5 eV of the Fermi level the density of states, per eV and atom and averaged over about 0.1 eV, is highest (0.81) at −0.60 eV. It stays above half of that from −1.38 to −0.18 eV. Within 1.5 eV of the Fermi level it is lowest (0.19) at +0.15 eV."]}, "run_times": {"this_property": ["Our DFT code, r²SCAN single point with density of states (14 atoms, 7×7×7 k-mesh, 12×12×12 k-mesh for the density of states, spin-polarised): 2.1 min on 16 vCPUs (Intel Xeon)."]}}